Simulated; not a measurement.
{"formula": "Ag4Ga", "space_group": "I4/m", "property": "Bader charges", "method": {"name": "r²SCAN, with Bader's analysis of the density", "program": "our DFT code", "known_error": "In our tests on over 100 crystals, our DFT code's and VASP's mean charges of an element differed by 0.01 e in the median, and by about 0.3 e at most, in perchlorates, where our DFT code's match a calculation with all the electrons."}, "notes": ["A Bader charge is not an oxidation state: in a salt it's usually smaller, and in an alloy it also counts how the atoms share the space.", "Our own script averages the atoms' charges, and gives any maximum of the density on a bond between two like atoms of a non-metal or metalloid to those atoms.", "Electrons between the atoms, as in an electride, count as an atom's unless the density has a maximum there."], "structure": {"cell": {"a": 6.418, "c": 4.132}, "sites": [["Ag", "8h", 0.1993, 0.3939, 0], ["Ga", "2a", 0, 0, 0]], "relaxed_in": "r²SCAN", "starting_structure": "a calculated one from the Alexandria database"}, "values": {"mean_charges_e": {"Ag": -0.07, "Ga": 0.26}, "mean_basin_volumes_Å3": {"Ag": 17.4, "Ga": 15.6}}, "ground_state": {"method": "r²SCAN", "program": "our DFT code", "energy_above_hull_meV_per_atom": 22, "magnetic_order": "none"}, "run_times": {"this_property": ["Our DFT code, r²SCAN single point with Bader charges (5 atoms, 1,215 k-points): 18 s on 4 vCPUs (AMD EPYC)."]}}